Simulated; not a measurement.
{"formula": "ZnCr2S4", "space_group": "Fd-3m", "property": "Bader charges", "method": {"name": "r²SCAN, with Bader's analysis of the density", "program": "our DFT code", "known_error": "In our tests on over 100 crystals, our DFT code's and VASP's mean charges of an element differed by 0.01 e in the median, and by about 0.3 e at most, in perchlorates, where our DFT code's match a calculation with all the electrons."}, "notes": ["A Bader charge is not an oxidation state: in a salt it's usually smaller, and in an alloy it also counts how the atoms share the space.", "Our own script averages the atoms' charges, and gives any maximum of the density on a bond between two like atoms of a non-metal or metalloid to those atoms.", "The remaining notes are on the crystal's structure and ground state.", "r²SCAN can choose the wrong magnetic order, or give one to a crystal that really has none."], "caution": "The crystal's structure or ground state is in some doubt; see the notes after the results.", "values": {"mean_charges_e": {"Zn": 0.98, "Cr": 1.43, "S": -0.96}, "mean_basin_volumes_Å3": {"Zn": 13.4, "Cr": 9.6, "S": 23.1}}, "structure": {"origin_choice": 2, "cell": {"a": 10.002}, "sites": [["Zn", "8a", 0.125, 0.125, 0.125], ["Cr", "16d", 0.5, 0.5, 0.5], ["S", "32e", 0.2596, 0.2596, 0.2596]], "relaxed_in": "r²SCAN", "starting_structure": "a measured one from the Crystallography Open Database"}, "ground_state": {"method": "r²SCAN", "program": "our DFT code", "energy_above_hull_meV_per_atom": 0, "magnetic_order": "ferromagnetic"}, "notes_on_the_results": {"notes": ["The remaining notes are on the crystal's structure and ground state.", "Without a U, the gap in r²SCAN of a compound with moments on an open d shell can be several times too narrow."]}, "run_times": {"this_property": ["Our DFT code, r²SCAN single point with Bader charges (14 atoms, 6×6×6 k-mesh, spin-polarised): 21 s on 4 vCPUs (AMD EPYC)."]}}